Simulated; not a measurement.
{"formula": "Ca2ZnGe", "space_group": "P2_1/m", "property": "electric field gradients and quadrupole couplings", "method": {"name": "r²SCAN", "program": "dft", "known_error": "In our tests on 74 crystals, 83 quadrupole couplings of various elements lay typically 10% from the measured ones, and within 25% four times in five, though small ones can be far off."}, "notes": ["The gradients are for atoms at rest. Vzz is the tensor's principal value of largest size. A coupling is the size of eQVzz/h, for the isotope's tabulated quadrupole moment Q (Stone, IAEA, INDC(NDS)-0833, 2021). A site's number counts its element's sites in the structure's order."], "caution": "Some of these results are doubtful; see the notes after them.", "values": {"sites": {"Ca1": {"Vzz_1e21_V_per_m2": -0.49, "asymmetry": 0.99, "isotope": "43Ca", "quadrupole_coupling_size_MHz": 0.481, "highest_NQR_line_MHz": 0.092}, "Ca2": {"Vzz_1e21_V_per_m2": -0.68, "asymmetry": 0.51, "isotope": "43Ca", "quadrupole_coupling_size_MHz": 0.67, "highest_NQR_line_MHz": 0.14}, "Zn": {"Vzz_1e21_V_per_m2": 11.2, "asymmetry": 0.26, "Vzz_axis": "along c", "isotope": "67Zn", "quadrupole_coupling_size_MHz": 33.1, "highest_NQR_line_MHz": 9.82}, "Ge": {"Vzz_1e21_V_per_m2": -0.85, "asymmetry": 0.23, "isotope": "73Ge", "quadrupole_coupling_size_MHz": 4.05, "highest_NQR_line_MHz": 0.671}}}, "structure": {"cell": {"a": 6.08, "b": 4.31, "c": 8.097, "beta": 109.71}, "sites": [["Ca", "2e", 0.2055, 0.25, 0.4232], ["Ca", "2e", 0.2183, 0.25, 0.9322], ["Zn", "2e", 0.6294, 0.25, 0.7789], ["Ge", "2e", 0.6432, 0.25, 0.2872]], "relaxed_in": "r²SCAN", "starting_structure": "a calculated one from the Alexandria database"}, "ground_state": {"method": "r²SCAN", "program": "dft", "energy_above_hull_meV_per_atom": 32, "magnetic_order": "none"}, "notes_on_the_results": {"notes": ["At Ca1, Ca2 and Ge, a coarser mesh of k-points may change the gradient by up to a quarter, or by 0.04 × 10²¹ V/m² where it is small.", "Where the asymmetry is near 1, Vzz's sign and axis say little.", "The remaining notes are on the crystal's structure and ground state.", "The ground state's bands, in r²SCAN, touch or overlap only slightly, and that functional can close a real gap."]}, "run_times": {"this_property": ["r²SCAN single point with electric field gradients, 2 runs (8 atoms): 17 s (972 k-points) and 25 s (1,960 k-points) on 16 vCPUs (AMD EPYC)."]}}